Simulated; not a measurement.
{"formula": "BaLaAl2Ge", "space_group": "Cmcm", "property": "optical response and colour of a metal", "method": {"name": "r²SCAN", "program": "dft", "known_error": "In our tests on 21 metals, its reflectance near 633 nm missed the measured one by 4 percentage points in the median, but by 19 to 28 in copper, TiN and AuAl₂, and in an earlier test by 38 in VN."}, "notes": ["The spectrum is that of independent particles, without local fields or spin–orbit coupling. The free electrons' damping isn't calculated, but taken as 0.1 eV. The transitions between bands are smeared by 0.1 eV, and their lifetimes, which would smooth peaks and dips, are left out.", "A reflectance is a flat surface's at normal incidence, and the colour is that of its mirror reflection in daylight. They and ε are means over polarisations. The film is free-standing and has that mean ε, and the sunlight is AM1.5G. The sphere is far smaller than the wavelength, and a value for a range is a mean over photon energy.", "r²SCAN misplaces the f levels of La, so the transitions from or to them are unreliable.", "The lowest plasmon is taken as the first energy at which ε₁ rises through zero with an ε₂ under 2, or under 5 if that zero is sharp. The strongest peak of energy loss can lie far higher. Over 8 eV ε₁ often grazes zero, so the plasmon can be many eV wide, and another zero could have counted. Its energy hasn't been tested against measurement."], "structure": {"cell": {"a": 4.238, "b": 28.574, "c": 4.688}, "sites": [["Ba", "4c", 0, 0.2, 0.25], ["La", "4c", 0, 0.5701, 0.25], ["Al", "4c", 0, 0.8881, 0.25], ["Al", "4c", 0, 0.9778, 0.25], ["Ge", "4c", 0, 0.3395, 0.25]], "relaxed_in": "r²SCAN", "starting_structure": "a calculated one, made by putting other elements into a structure from the Materials Project or the Crystallography Open Database and relaxing it with the learned potential PET-OMat"}, "values": {"unscreened_plasma_energy_of_free_electrons_eV": 2.47, "least_unscreened_plasma_energy_over_polarisations_eV": 0.46, "polarisation_of_plasmon_and_onset": "along a", "lowest_plasmon_eV": 11.81, "interband_onset_eV": null, "reflectance_percent": {"450 nm": 44, "550 nm": 47, "633 nm": 45, "650 nm": 45}, "permittivity_at_633_nm": {"ε1": 7.7, "ε2": 16}, "interband_ε2": {"0.5 eV": 31, "0.75 eV": 22, "1 eV": 16, "1.25 eV": 17, "1.5 eV": 16, "2 eV": 16, "3 eV": 13, "5 eV": 7.7}, "colour_CIELAB": {"L*": 74, "a*": -2, "b*": 2, "C*": 3}, "sunlight_absorbed_by_an_opaque_piece_percent": 53, "daylight_through_a_10_nm_film_percent": 27, "width_of_hyperbolic_range_eV": 0.01, "absorption_of_a_small_sphere_in_water_um2_per_um3": {"400 to 700 nm": 15, "700 to 1350 nm": 5.9}, "mean_interband_ε2_from_800_to_2500_nm": 19}, "ground_state": {"method": "r²SCAN", "program": "dft", "energy_above_hull_meV_per_atom": 14, "magnetic_order": "none"}, "notes_on_the_results": {"notes": ["The free electrons' plasma energy is 2.47 eV (3.3 along a, 0.5 along b and 2.6 along c). The plasmon is given for light polarised along a, where the crystal conducts best. That polarisation's ε₁ first rises through zero at 0.95 eV, but with an ε₂ of 15 that is too damped to count as a plasmon. The lowest zero that is sharp, or has little loss, is the plasmon at 11.81 eV.", "Up to 8 eV, the mean ε₂ of the transitions between bands has a local peak of 30 at 0.5 eV. For light polarised along a, the ε₂ of the transitions between bands is already over 1 at 0.3 eV, the lowest energy that is looked at, so no onset is given. A clear window, in which it stays under 1 just above the plasmon, is looked for only where the plasmon lies under 5 eV.", "At 633 nm, depending on the polarisation, it reflects 42% along a, 49% along b and 44% along c, a contrast of 6 points by the unrounded values.", "The absorption of a small sphere of it in water has no strong, clear peak between 0.5 and 5 eV, but rises to 67 μm² per μm³ by 5 eV. The sphere's plasmon needs ε₁ near −3.5 and a small ε₂.", "From 0.3 eV, the lowest energy that is looked at, to 0.94 eV, ε₁ is negative for one polarisation and positive for another, and that is the widest of several such stretches. But to count as hyperbolic it has to be larger in size than ε₂ in both, and no such range is 0.05 eV wide. Within that stretch it comes nearest at 0.30 eV, where ε is −53 + 58i along a, 43 + 12i along b and −40 + 36i along c."]}, "run_times": {"this_property": ["r²SCAN single point with independent-particle optics (10 atoms, 200 k-points, 154 bands, k·p interpolation between the k-points): 3.0 min on 4 vCPUs (AMD EPYC)."]}}